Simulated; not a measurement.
{"formula": "Y5Sc", "space_group": "Cm", "property": "relaxed structure and formation energy", "method": {"name": "r²SCAN", "program": "dft", "known_error": "On alloys and other crystals with few anions or none in our tests, it missed measured formation enthalpies by 0.05 eV per atom and volumes by 1.5% on average. Its competing phases and elements may have used any of our builds. Put on one zero, their energies agreed within 0.13 meV per atom in nine of ten, but about one magnetic run in fifty ended in another state."}, "notes": ["A learned potential took the relaxation's first steps, and DFT finished it. No distortion of lower symmetry was looked for, except any that an order of spins or orbitals brings, so the crystal may be unstable against one.", "The hull is built from a list of measured and predicted phases of these elements, in the same method. Most of those were relaxed by a learned potential and then loosely by DFT, which in a few left the potential's cell as it was.", "In our tests the cohesive energies of 22 transition metals missed by 0.4 eV per atom on average, and a compound carries its elements' errors in proportion.", "The states at the Fermi level are averaged over about 0.1 eV.", "A label such as Y1 counts that element's sites, in the structure's order.", "The formation energy is relative to hcp Y (ferromagnetic in r²SCAN, unlike the real metal; the moments lower that metal by about 40 meV per Y atom) and hcp Sc (ferromagnetic in r²SCAN, unlike the real metal; the moments lower that metal by about 40 meV per Sc atom).", "r²SCAN can give a metal moments that are too large, or that the real one lacks, and can choose the wrong order."], "caution": "Some of these results are doubtful; see the notes after them.", "values": {"formation_energy_eV_per_atom": 0.024, "energy_above_hull_meV_per_atom": 24, "cohesive_energy_eV_per_atom": 4.08, "band_gap_eV": 0.0, "states_at_fermi_level_per_eV_per_atom": 0.86, "unenhanced_sommerfeld_coefficient_mJ_per_K2_per_mol_of_atoms": 2.02, "density_g_per_cm3": 4.2, "volume_Å3_per_atom": 32.24, "magnetic_order": "ferromagnetic", "kind_of_order_is_decided_in_this_method": false, "net_moment_μB_per_formula_unit": 4.12, "dimensions_of_bonding": 3, "is_polar": true, "nearest_neighbours_Å": {"Y–Y": 3.49, "Y–Sc": 3.5}, "neighbours": {"Y1": "9 Y at 3.49 to 3.59 Å and 3 Sc (2 at 3.51 and 1 at 3.60 Å) [anticuboctahedron]", "Y2": "10 Y at 3.49 to 3.66 Å and 2 Sc at 3.58 Å [anticuboctahedron]", "Y3": "2 Sc at 3.50 Å and 10 Y at 3.51 to 3.67 Å [anticuboctahedron]", "Y4": "2 Sc at 3.51 Å and 10 Y at 3.55 to 3.67 Å [anticuboctahedron]", "Y5": "1 Sc at 3.53 Å and 11 Y at 3.55 to 3.62 Å [anticuboctahedron]", "Sc": "10 Y at 3.50 to 3.60 Å and 2 Sc at 3.59 Å [anticuboctahedron]"}, "lowest_mixture_of_other_formulas": [{"formula": "Y", "share_of_atoms": 0.833}, {"formula": "Sc", "share_of_atoms": 0.167}], "energy_above_that_mixture_meV_per_atom": 24}, "structure": {"cell": {"a": 13.143, "b": 3.591, "c": 8.481, "beta": 104.87}, "sites": [["Y", "2a", 0, 0, 0], ["Y", "2a", 0.0523, 0, 0.6166], ["Y", "2a", 0.3264, 0, 0.6754], ["Y", "2a", 0.3813, 0, 0.2729], ["Y", "2a", 0.6615, 0, 0.3333], ["Sc", "2a", 0.7191, 0, 0.949]], "relaxed_in": "r²SCAN", "before_relaxation": {"source": "a calculated one from the Alexandria database", "space_group": "Cm", "cell": {"a": 12.797, "b": 3.603, "c": 8.349, "beta": 102.85}, "sites": [["Y", "2a", 0, 0, 0], ["Y", "2a", 0.0511, 0, 0.6166], ["Y", "2a", 0.3256, 0, 0.6773], ["Y", "2a", 0.3819, 0, 0.2724], ["Y", "2a", 0.6628, 0, 0.3343], ["Sc", "2a", 0.7183, 0, 0.9486]]}}, "notes_on_the_results": {"notes": ["Another structure of this formula, one from OQMD in space group P-62m, lies 4 meV per atom below the crystal, which counts as a tie, and has nearly the same volume.", "The magnetic order is undecided, since the lowest states are too close to rank with confidence."]}, "run_times": {"relaxation_and_ground_state": ["The learned potential PET-MAD, first guess at the structure, which DFT may not use (6 atoms): 9 s on 4 vCPUs (Intel Xeon).", "r²SCAN single point, 24 runs (6 atoms): from 15 s (240 k-points, light settings) to 2.8 min (240 k-points, spin-polarised, light settings) on 4 vCPUs (AMD EPYC), summing to 24 min.", "r²SCAN single point, 28 runs (spin-polarised): from 16 s (6 atoms, 288 k-points, light settings) to 75 s (12 atoms, 240 k-points) on 16 vCPUs, summing to 16 min.", "r²SCAN relaxation, 3 runs (spin-polarised): from 24 s (6 atoms, 200 k-points, 5 steps) to 60 s (12 atoms, 108 k-points, 6 steps) on 16 vCPUs (AMD EPYC), summing to 2.4 min.", "r²SCAN single point with band energies (6 atoms, 480 k-points, bands at 314 k-points, spin-polarised): 43 s on 16 vCPUs (AMD EPYC).", "Together these used 6.6 vCPU-hours."]}}